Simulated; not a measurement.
{"formula": "Ca5GaAl4Si5", "space_group": "P-6m2", "property": "plasma frequency and Fermi velocity", "method": {"name": "r²SCAN", "program": "The DFT code and BoltzTraP2 26.3.1", "known_error": "In our tests on 28 metals, its plasma frequencies missed the measured ones by 13% in the median and were mostly too high, most of all in the magnets Fe and FeSn, at 1.7 and 2.6 times the measured."}, "notes": ["BoltzTraP2 interpolated the bands from 60 irreducible k-points. The sums over the Fermi surface are at 300 K, without spin–orbit coupling. The plasma frequency is Drude's, unscreened. All electrons are taken to have one mean free path λ, which isn't calculated. Correlations that make electrons heavier are left out."], "values": {"plasma_frequency_eV": 3.58, "rms_fermi_velocity_1e5_m_per_s": 5.16, "resistivity_times_mean_free_path_1e-16_ohm_m2": 21.4, "lowest_plasma_frequency_eV": 2.31, "highest_plasma_frequency_eV": 4.07, "resistivity_times_mean_free_path_along_best_axis_1e-16_ohm_m2": 17.4, "resistivity_times_mean_free_path_along_worst_axis_1e-16_ohm_m2": 39.1}, "structure": {"cell": {"a": 4.176, "c": 21.936}, "sites": [["Ca", "1a", 0, 0, 0], ["Ca", "2g", 0, 0, 0.1995], ["Ca", "2g", 0, 0, 0.4016], ["Ga", "1d", "1/3", "2/3", 0.5], ["Al", "2h", "1/3", "2/3", 0.3051], ["Al", "2i", "2/3", "1/3", 0.0907], ["Si", "1f", "2/3", "1/3", 0.5], ["Si", "2h", "1/3", "2/3", 0.1064], ["Si", "2i", "2/3", "1/3", 0.2963]], "relaxed_in": "r²SCAN", "starting_structure": "a calculated one, made by putting other elements into a structure from the Materials Project or the Crystallography Open Database and relaxing it with the learned potential PET-OMat"}, "ground_state": {"method": "r²SCAN", "program": "dft", "energy_above_hull_meV_per_atom": 10, "magnetic_order": "none"}, "notes_on_the_results": {"notes": ["The plasma frequency is 4.07 eV in the ab plane and 2.31 along c, with a root mean square of 3.58. On their own k-mesh, these sums have 0.41 states per eV and atom at the Fermi level.", "The resistivity times λ is 17.4 × 10⁻¹⁶ Ω m² in the ab plane and 39.1 along c, with a harmonic mean of 21.4."]}, "run_times": {"this_property": ["r²SCAN single point with band energies, 3 runs (15 atoms, 200 k-points): from 9 s (bands at 32 k-points) to 34 s (bands at 320 k-points) on 16 vCPUs (AMD EPYC), summing to 60 s.", "BoltzTraP2, band interpolation and Boltzmann transport, 2 runs (15 atoms, 7 bands): 4 s (32 irreducible k-points) and 4 s (60 irreducible k-points) on 4 vCPUs (AMD EPYC).", "Together these used 17 vCPU-minutes."]}}